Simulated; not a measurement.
{"series": "on hydroxylated α-Al₂O₃(0001), with 15.3 bridging OH per nm²: first a precursor of Zr binds at O–H and loses NMe₂ as HNMe₂; and in this step the grafted group loses NMe₂ as HNMe₂ to another O–H", "what_changes": "the rest of the precursor", "about": "These values are gathered from the members' own records, and the series may have further members that aren't given here. A pair of members is compared in the methods that have both. The methods disagree on it if two put it in opposite orders, each by more than any stated margin, and it's otherwise too close to tell if one is within that margin. Signs are counted likewise. A percentage is null where the mean size is within the margin. Agreement between methods doesn't show that they're right.", "quantities": [{"quantity": "the largest rise on the whole way from the reactants to the products, any desorption included, in eV", "methods_and_checks": ["Plane-wave PAW DFT on slabs in the DFT code, with no zero-point terms. A learned potential proposed the structures, r²SCAN+rVV10 converged them, and any other method is a single point on those. This sort of step missed our check against measurements. Against 4 measured apparent activation energies, of silanes with silica's OH and of water with Al–CH₃, with zero-point terms added, r²SCAN+rVV10 was off by 0.27 eV on average (31% of their mean size), and too low in 2. On the same structures the error was 0.26 eV (30%) in HSE06-D3(BJ), 0.28 eV (33%) in rev-vdW-DF2, 0.48 eV (56%) in RPBE. Of 5 differences over 0.3 eV between those cases, r²SCAN+rVV10 had the right sign in 3, and was off by 0.45 eV (55%) on average. One reference was measured in supercritical CO₂, and one is our slope through two measured rates. No barrier of a metal precursor, or on a nitride, was checked. As a rough test of energies, one molecule's ligand exchanges in r²SCAN+rVV10 released this share of a whole cycle's measured heat, which includes the film's condensation: 72% for Al₂O₃. RPBE has no dispersion term, so can put a state that dispersion binds, as it does a large adsorbed molecule, far too high. The methods' agreement is therefore also counted without it."], "members": [{"member": "Zr(NMe₂)₄", "note": "Its own record lists a doubt. Its largest rise ends at a product far above its lowest.", "r²SCAN+rVV10": 0.86, "HSE06-D3(BJ)": 0.77, "rev-vdW-DF2": 0.8, "RPBE": 0.19, "ωB97M-V": 0.87}, {"member": "ZrCp(NMe₂)₃", "note": "No saddle was found.", "r²SCAN+rVV10": 0.57, "HSE06-D3(BJ)": 0.49, "rev-vdW-DF2": 0.53, "RPBE": 0.0, "ωB97M-V": 0.57}], "agreement": {"margin": 0.03, "all methods but RPBE": {"on_each_member's_sign": {"agree": 2, "disagree": 0}, "on_each_pair's_order": {"agree": 1, "disagree": 0}}, "all methods": {"on_each_member's_sign": {"agree": 1, "disagree": 0, "too_close_to_tell": 1}, "on_each_pair's_order": {"agree": 1, "disagree": 0}}, "HSE06-D3(BJ) against r²SCAN+rVV10": {"on_each_member's_sign": {"agree": 2, "disagree": 0}, "on_each_pair's_order": {"agree": 1, "disagree": 0}, "mean_difference": -0.085, "mean_absolute_difference_as_percent_of_the_mean_size": 11.9, "mean_absolute_difference_in_changes_between_members_as_percent_of_their_mean_size": 3.4}, "rev-vdW-DF2 against r²SCAN+rVV10": {"on_each_member's_sign": {"agree": 2, "disagree": 0}, "on_each_pair's_order": {"agree": 1, "disagree": 0}, "mean_difference": -0.05, "mean_absolute_difference_as_percent_of_the_mean_size": 7.0, "mean_absolute_difference_in_changes_between_members_as_percent_of_their_mean_size": 6.9}, "ωB97M-V against r²SCAN+rVV10": {"on_each_member's_sign": {"agree": 2, "disagree": 0}, "on_each_pair's_order": {"agree": 1, "disagree": 0}, "mean_difference": 0.005, "mean_absolute_difference_as_percent_of_the_mean_size": 0.7, "mean_absolute_difference_in_changes_between_members_as_percent_of_their_mean_size": 3.4}, "RPBE against r²SCAN+rVV10": {"on_each_member's_sign": {"agree": 1, "disagree": 0, "too_close_to_tell": 1}, "on_each_pair's_order": {"agree": 1, "disagree": 0}, "mean_difference": -0.62, "mean_absolute_difference_as_percent_of_the_mean_size": 86.7, "mean_absolute_difference_in_changes_between_members_as_percent_of_their_mean_size": 34.5}}}, {"quantity": "the reaction energy, in eV", "methods_and_checks": ["Plane-wave PAW DFT on slabs in the DFT code, with no zero-point terms. A learned potential proposed the structures, r²SCAN+rVV10 converged them, and any other method is a single point on those. This sort of step missed our check against measurements. Against 4 measured apparent activation energies, of silanes with silica's OH and of water with Al–CH₃, with zero-point terms added, r²SCAN+rVV10 was off by 0.27 eV on average (31% of their mean size), and too low in 2. On the same structures the error was 0.26 eV (30%) in HSE06-D3(BJ), 0.28 eV (33%) in rev-vdW-DF2, 0.48 eV (56%) in RPBE. Of 5 differences over 0.3 eV between those cases, r²SCAN+rVV10 had the right sign in 3, and was off by 0.45 eV (55%) on average. One reference was measured in supercritical CO₂, and one is our slope through two measured rates. No barrier of a metal precursor, or on a nitride, was checked. As a rough test of energies, one molecule's ligand exchanges in r²SCAN+rVV10 released this share of a whole cycle's measured heat, which includes the film's condensation: 72% for Al₂O₃. RPBE has no dispersion term, so can put a state that dispersion binds, as it does a large adsorbed molecule, far too high. The methods' agreement is therefore also counted without it."], "members": [{"member": "Zr(NMe₂)₄", "note": "Its own record lists a doubt. Its largest rise ends at a product far above its lowest.", "r²SCAN+rVV10": 0.25, "HSE06-D3(BJ)": 0.16, "rev-vdW-DF2": 0.16, "RPBE": -0.83, "ωB97M-V": 0.25}, {"member": "ZrCp(NMe₂)₃", "r²SCAN+rVV10": 0.01, "HSE06-D3(BJ)": -0.04, "rev-vdW-DF2": -0.12, "RPBE": -1.26, "ωB97M-V": 0.07}], "agreement": {"margin": 0.03, "all methods but RPBE": {"on_each_member's_sign": {"agree": 1, "disagree": 1}, "on_each_pair's_order": {"agree": 1, "disagree": 0}}, "all methods": {"on_each_member's_sign": {"agree": 0, "disagree": 2}, "on_each_pair's_order": {"agree": 1, "disagree": 0}}, "HSE06-D3(BJ) against r²SCAN+rVV10": {"on_each_member's_sign": {"agree": 1, "disagree": 0, "too_close_to_tell": 1}, "on_each_pair's_order": {"agree": 1, "disagree": 0}, "mean_difference": -0.07, "mean_absolute_difference_as_percent_of_the_mean_size": 53.8, "mean_absolute_difference_in_changes_between_members_as_percent_of_their_mean_size": 16.7}, "rev-vdW-DF2 against r²SCAN+rVV10": {"on_each_member's_sign": {"agree": 1, "disagree": 0, "too_close_to_tell": 1}, "on_each_pair's_order": {"agree": 1, "disagree": 0}, "mean_difference": -0.11, "mean_absolute_difference_as_percent_of_the_mean_size": 84.6, "mean_absolute_difference_in_changes_between_members_as_percent_of_their_mean_size": 16.7}, "ωB97M-V against r²SCAN+rVV10": {"on_each_member's_sign": {"agree": 1, "disagree": 0, "too_close_to_tell": 1}, "on_each_pair's_order": {"agree": 1, "disagree": 0}, "mean_difference": 0.03, "mean_absolute_difference_as_percent_of_the_mean_size": 23.1, "mean_absolute_difference_in_changes_between_members_as_percent_of_their_mean_size": 25.0}, "RPBE against r²SCAN+rVV10": {"on_each_member's_sign": {"agree": 0, "disagree": 1, "too_close_to_tell": 1}, "on_each_pair's_order": {"agree": 1, "disagree": 0}, "mean_difference": -1.18, "mean_absolute_difference_as_percent_of_the_mean_size": 903.8, "mean_absolute_difference_in_changes_between_members_as_percent_of_their_mean_size": 79.2}}}]}